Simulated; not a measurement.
{"what": "The least recoil energy that knocks WCl₄ off a surface, as in sputtering and in the ion step of plasma atomic layer etching", "surface": "bare W(110), then modified (added Cl: 12 in the cell, or 14.2 per nm²)", "kick": "It's given to the group WCl₄, led by its W, along the outward normal. All its atoms get the same velocity, whereas a real collision usually hits one. Of a recoil of the W alone, only 56% would be the motion of the group as a whole, so its threshold could be quite different.", "series": "Other records change the material, its ending, the modifier, its coverage, the kicked atoms or the angle.", "method": "Born–Oppenheimer molecular dynamics in plane-wave PAW DFT, with r²SCAN in VASP, a cutoff of 400 eV and no dipole correction. It has a shifted 2×2 mesh, Gaussian smearing of 0.2 eV, whose free energy it follows, and the PAW files Cl and W.", "search": "The kicked atoms are given one common velocity, and the rest start still, at 0 K. Velocity Verlet moves them on VASP's forces, with no thermostat and a time step that keeps each move under about 0.1 Å. As bonds stretch, the electrons are solved again from spin-polarised starts, and a lower state is taken. A trial near the threshold then goes back to about where that state became the lower. The energy that it still gains is added to the outward motion of the kicked atoms and their ligands. A trial ends once the leading atom has turned back, or has come clear, with whatever it carries, by 2.5 Å more than the covalent radii's sum and at least 4 Å, or by 0.8 Å less once it's over the whole slab and pulled by under 0.2 eV/Å. One that does neither in 1.6 ps or 700 steps, or that nears the slab's next image, counts as not leaving. One that is clear counts as leaving if it has energy to spare. That is its kinetic energy along the normal, less the binding that remains and the numerical drift of the total energy, of which a hot molecule, or one with atoms that weren't kicked, is charged only its rise's share. The binding comes from the slab and the fragment calculated apart, each neutral and as it stands. Kicks are tried until one that takes it off and one that doesn't lie within 6%. That assumes that a stronger kick never does less, which can fail where the atom runs into others or can take them with it. Where that seemed likely, a weaker kick was tried too.", "limits": "This is one site and one direction, and counts only the first flight. What leaves is taken to be neutral, and the electrons stay in their lowest state that was found. Their total spin is free to change, which a real flight may be too quick for, and would then cost more. There are no vibrations, which would spread the threshold, and no spin–orbit coupling, which would lower it for a heavy open-shell atom. It isn't the ion energy at which sputtering begins, since an ion passes on only part of its energy, and that has to be turned outwards.", "check_against_measurements": "Three thresholds in r²SCAN were checked against electron-beam damage. A threshold's largest part is the energy to free an atom, which was checked by 24 elements' cohesive energies, without zero-point or spin–orbit terms. In r²SCAN those are a mean of 0.36 eV (6%) off, and the differences between elements 0.51 eV (25%), of which 94% have the right sign. The three thresholds meet the marks that were set beforehand, but those differences miss theirs, of 20%, so a comparison between elemental solids is rough. W's own cohesive energy is 8.06 eV, 9.4% under the measured one (Kittel, 2005). Its bonds to other elements weren't checked.", "slab": "W₆₀Cl₁₂, over 85 Å². The slab was cut from the bulk crystal, with 5 atomic layers. The lowest 2 are held at the bulk's places. The modified layer is the lowest, in r²SCAN+rVV10 in our DFT code, of those that learned potentials proposed after 21,490 trial structures. A plasma leaves a layer that is less ordered, and often thicker. Its lattice is r²SCAN+rVV10's, from our DFT code. Its free atoms were relaxed in r²SCAN in VASP, to a largest force of 0.04 eV/Å.", "threshold_in_r²SCAN": {"eV": 0.757, "between_eV": [0.7444, 0.7706], "found": "as the middle of those two kicks, to within 1.7%", "the_W_leaves_just_above_it_as": "WCl₄", "ratio_to_the_frozen_removal_energy": 0.39}, "the_kicked_atoms": {"about": "In r²SCAN, before the kick. Bonds are judged by distance, up to 1.25 times the covalent radii's sum, but none is counted between a compound's cations, and only one for an H on a non-metal. Bader's charges scatter by about 0.1 e between like atoms.", "kicked_mass_Da": 325.6, "depth_of_the_W_under_the_highest_atom_Å": 1.52, "bonds_to_the_rest_Å": {"W–Cl": [2.49, 2.5]}, "bonds_within_the_group_Å": {"W–Cl": [2.27, 2.27, 2.29, 2.31]}, "Bader_charges_e": {"the_kicked_W": 1.96, "the_whole_group": 0.21, "mean_of_the_atoms_that_hold_it": {"Cl": -0.56}}, "the_slab's_moment_μB": 1.32}, "frozen_removal_energy": {"about": "The energy to take the kicked atoms far away with every atom frozen, theirs and the slab's, as single points on the r²SCAN structure. The slab and the free atoms are each neutral, and each the lowest that a few starting spins led to. The other methods start from r²SCAN's electronic states, and only rVV10 has long-range dispersion. Nothing relaxes, so it's more than a desorption energy.", "eV": {"r²SCAN": 1.96, "r²SCAN+rVV10": 2.49, "PBEsol": 2.32, "RPBE": 1.12}, "the_methods": "agree that it costs energy", "spread_eV": 1.37, "spread_%_of_r²SCAN's": 69.8, "moments_in_r²SCAN_μB": {"free WCl₄": 2, "the slab that is left": 0.0}}, "trials_in_r²SCAN": [{"kick_eV": 0.6049, "outcome": "the W turned back", "after_fs": 284, "steps_calculated": 66, "highest_rise_of_the_group's_centre_Å": 0.58, "drift_of_the_total_energy_%_of_the_kick": -1.4}, {"kick_eV": 0.6946, "outcome": "the W turned back", "after_fs": 409, "steps_calculated": 94, "highest_rise_of_the_group's_centre_Å": 0.66, "drift_of_the_total_energy_%_of_the_kick": -0.4}, {"kick_eV": 0.7444, "outcome": "the W turned back", "after_fs": 1070, "steps_calculated": 242, "highest_rise_of_the_group's_centre_Å": 0.78, "drift_of_the_total_energy_%_of_the_kick": -5.3}, {"kick_eV": 0.7706, "outcome": "WCl₄ leaves", "after_fs": 990, "steps_calculated": 224, "highest_rise_of_the_group's_centre_Å": 2.01, "binding_that_remains_eV": 0.08, "spare_eV": 0.07, "drift_of_the_total_energy_%_of_the_kick": -3.8}, {"kick_eV": 0.7977, "outcome": "WCl₄ leaves", "after_fs": 891, "steps_calculated": 202, "highest_rise_of_the_group's_centre_Å": 2.14, "binding_that_remains_eV": 0.07, "spare_eV": 0.1, "drift_of_the_total_energy_%_of_the_kick": -3.9}, {"kick_eV": 1.098, "outcome": "WCl₄ leaves", "after_fs": 400, "steps_calculated": 92, "highest_rise_of_the_group's_centre_Å": 1.76, "kinetic_energy_along_the_normal_eV": 0.33, "binding_that_remains_eV": 0.1, "spare_eV": 0.25, "drift_of_the_total_energy_%_of_the_kick": -1.5}, {"kick_eV": 1.83, "outcome": "WCl₄ leaves", "after_fs": 320, "steps_calculated": 74, "highest_rise_of_the_group's_centre_Å": 2.35, "kinetic_energy_along_the_normal_eV": 0.87, "binding_that_remains_eV": 0.06, "spare_eV": 0.82, "drift_of_the_total_energy_%_of_the_kick": -0.6}, {"kick_eV": 3.05, "outcome": "WCl₄ leaves", "after_fs": 235, "steps_calculated": 55, "highest_rise_of_the_group's_centre_Å": 2.54, "kinetic_energy_along_the_normal_eV": 1.78, "binding_that_remains_eV": 0.05, "spare_eV": 1.72, "drift_of_the_total_energy_%_of_the_kick": 0.0}], "the_slowest_flight_that_left": {"about": "In r²SCAN, after the kick of 0.7706 eV. The rise, the kinetic energy and the pull are along the normal, for the centre of mass of the kicked atoms with any ligands that hung on them, less any that have broken away. Their moment is that within the PAW spheres, which hold only part of it.", "columns": ["fs", "rise_Å", "kinetic_energy_eV", "the_cell's_potential_energy_eV", "pull_back_eV_per_Å", "moment_μB"], "rows": [[92.13, 0.51, 0.25, 0.46, 1.41, 1.32], [556.55, 1.0, 0.03, 0.64, -0.36, 1.79], [793.22, 1.51, 0.1, 0.45, -0.02, 1.8], [989.7, 2.01, 0.35, 0.07, 1.81]], "hardest_pull_eV_per_Å": 1.44, "at_a_rise_of_Å": 0.56, "as_WCl₄_comes_clear": {"angle_from_the_normal_deg": 19, "kinetic_energy_of_its_sideways_motion_eV": 0.01, "kinetic_energy_of_its_rotation_and_vibration_eV": 0.04, "kinetic_energy_of_the_slab_eV": 0.22, "largest_move_of_an_atom_of_the_slab_Å": 1.51}}, "tests_of_the_method": {"The frozen removal energy in r²SCAN on a shifted 4×4 mesh": {"eV": 1.97, "difference_eV": 0.0, "difference_%": 0.1}}, "structure": {"about": "In Å, with atoms counted from 0.", "cell": [[10.485, 0.0, 0.0], [-3.813, 8.088, 0.0], [0.0, 0.0, 28.7]], "symbols": ["W", "W", "W", "W", "W", "W", "W", "W", "W", "W", "W", "W", "W", "W", "W", "W", "W", "W", "W", "W", "W", "W", "W", "W", "W", "W", "W", "W", "W", "W", "W", "W", "W", "W", "W", "W", "W", "W", "W", "W", "W", "W", "W", "W", "W", "W", "W", "W", "W", "W", "W", "W", "W", "W", "W", "W", "W", "W", "W", "W", "Cl", "Cl", "Cl", "Cl", "Cl", "Cl", "Cl", "Cl", "Cl", "Cl", "Cl", "Cl"], "positions": [[-0.477, 4.718, 2.0], [0.0, 7.414, 2.0], [1.43, 0.674, 2.0], [1.906, 3.37, 2.0], [2.383, 6.066, 2.0], [4.289, 2.022, 2.0], [4.766, 4.718, 2.0], [5.242, 7.414, 2.0], [6.672, 0.674, 2.0], [7.149, 3.37, 2.0], [-2.86, 6.066, 2.0], [-0.953, 2.022, 2.0], [0.953, 5.392, 4.235], [5.242, 0.0, 4.235], [2.86, 1.348, 4.235], [3.336, 4.044, 4.235], [3.813, 6.74, 4.235], [5.719, 2.696, 4.235], [6.196, 5.392, 4.235], [0.0, 0.0, 4.235], [8.102, 1.348, 4.235], [-1.906, 4.044, 4.235], [-1.43, 6.74, 4.235], [0.477, 2.696, 4.235], [2.382, 6.066, 6.451], [6.677, 0.67, 6.474], [4.299, 2.028, 6.472], [4.765, 4.73, 6.472], [5.245, 7.413, 6.485], [7.148, 3.372, 6.48], [-2.869, 6.071, 6.479], [1.433, 0.675, 6.455], [-0.956, 2.006, 6.467], [-0.484, 4.703, 6.483], [0.001, 7.409, 6.453], [1.907, 3.37, 6.465], [3.836, 6.742, 8.72], [8.079, 1.375, 8.723], [5.707, 2.701, 8.711], [6.213, 5.36, 8.745], [-0.006, 0.004, 8.726], [-1.878, 4.035, 8.688], [-1.429, 6.733, 8.686], [2.844, 1.308, 8.643], [0.488, 2.684, 8.704], [0.968, 5.416, 8.672], [5.23, -0.005, 8.666], [3.36, 4.048, 8.682], [5.276, 7.469, 10.853], [-0.955, 2.006, 10.956], [2.682, -0.11, 15.241], [-2.869, 5.963, 10.811], [1.459, 0.594, 10.878], [-0.412, 4.809, 10.861], [0.028, 7.403, 10.941], [4.237, 1.998, 10.785], [1.915, 3.276, 10.761], [2.394, 6.136, 10.808], [6.664, 0.656, 10.826], [4.593, 4.678, 11.07], [3.1, 5.362, 13.023], [8.221, 0.775, 12.791], [-2.33, 3.891, 12.122], [6.042, 6.031, 12.699], [5.363, 2.81, 12.697], [4.284, -0.488, 13.37], [3.235, 2.112, 15.172], [1.139, 0.467, 13.365], [2.066, -2.301, 14.876], [1.014, 0.195, 16.756], [0.511, 3.479, 12.763], [4.283, -0.616, 16.761]], "held_atoms": [0, 1, 2, 3, 4, 5, 6, 7, 8, 9, 10, 11, 12, 13, 14, 15, 16, 17, 18, 19, 20, 21, 22, 23], "kicked_atoms": [50, 66, 68, 69, 71], "direction_of_the_kick": [0, 0, 1], "moves_of_over_0.2_Å_by_the_end_of_the_trial_at_0.7706_eV": {"W 50": [-0.26, -0.52, 2.28], "Cl 64": [-0.21, 0.02, 0.15], "Cl 65": [-0.74, -1.25, -0.4], "Cl 66": [0.67, -1.65, 1.09], "Cl 67": [0.22, -0.06, -0.08], "Cl 68": [-0.26, -0.07, 1.36], "Cl 69": [-0.38, 0.35, 1.46], "Cl 70": [0.01, -0.2, 0.09], "Cl 71": [-0.98, -0.68, 2.71]}}, "run_times": ["r²SCAN relaxation in VASP, 2 runs (72 atoms): 2,311 to 4,782 s each on 32 vCPUs (AMD EPYC).", "single point in VASP (r²SCAN), 9 runs (67 to 72 atoms): 465 to 4,603 s each on 32 vCPUs (AMD EPYC, Intel Xeon).", "single points of a free atom or molecule in VASP, in several spin states (r²SCAN), 6 runs (5 atoms): 164 to 420 s each on 16 vCPUs (AMD EPYC, Intel Xeon).", "a leg of a r²SCAN trajectory in VASP, 28 runs (72 atoms): 1,543 to 9,482 s each on 32 vCPUs (AMD EPYC, Intel Xeon).", "single points in VASP (r²SCAN, r²SCAN+rVV10, PBEsol, RPBE), 2 runs (67 to 72 atoms): 546 to 3,719 s each on 32 vCPUs (AMD EPYC, Intel Xeon).", "single points of a free atom or molecule in VASP, in several spin states (r²SCAN, r²SCAN+rVV10, PBEsol, RPBE) (5 atoms): 1,295 s on 16 vCPUs (Intel Xeon).", "r²SCAN single point in VASP, with Bader's charges by critic2 (72 atoms): 890 s on 32 vCPUs (AMD EPYC)."]}